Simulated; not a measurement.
{"formula": "AgBiSe2", "space_group": "R-3m", "property": "point defect", "of": {"defect": "Sr on Ag's site"}, "method": {"name": "HSE06 supercell at one k-point, with the atoms held where r²SCAN left them after a search in PBEsol, and corrected for its size", "program": "VASP 6.6.1, with our DFT code for the band gap and the permittivities, and pydefect 0.10.1 for the correction"}, "notes": ["Charges from +1 to −1 were calculated, in a supercell of 48 atoms whose images lie 10.9 Å apart. There, at one mean-value k-point, away from Γ, VASP relaxed ten defect structures with PBEsol, and then, with r²SCAN, the best at each charge that the defect held. A relaxation stops, often at its first step in the second functional, once it is predicted to gain under 4 meV more in the first or 8 meV in the second, and that gain is counted. One that runs out of steps may have up to 50 meV left. The size correction (after Kumagai and Oba) uses a static permittivity of 41 to 105 by axis.", "Only the nearest neighbours are listed, so longer bonds may be left out.", "A shallow level's depth isn't the hybrid's own, since the model takes its mass and permittivity from the study in r²SCAN.", "The remaining notes are on the crystal's structure and ground state.", "A measured crystal that otherwise matches it is reported with a distortion to a lower symmetry, which the calculated one lacks.", "r²SCAN puts Cu's and Ag's filled d levels too high, so such a compound's gap is typically 0.6 to 1.1 eV too narrow, and can close.", "With spin–orbit coupling a gap in r²SCAN is usually too narrow, so it needn't be nearer the real one than the gap without."], "caution": "Some of these results are doubtful; see the notes after them.", "structure": {"cell": {"a": 4.171, "c": 19.801}, "sites": [["Ag", "3a", 0, 0, 0], ["Bi", "3b", 0, 0, 0.5], ["Se", "6c", 0, 0, 0.2538]], "relaxed_in": "r²SCAN", "starting_structure": "a measured one from the Crystallography Open Database"}, "values": {"host_band_gap_eV": 0.72, "stable_charges": [1, 0], "further_charges_may_be_stable": true, "transition_levels": [{"charges": "+1/0", "above_valence_band_eV": 0.72, "below_conduction_band_eV": 0.0, "kind": "shallow donor"}]}, "ground_state": {"method": "r²SCAN", "program": "our DFT code", "energy_above_hull_meV_per_atom": 0, "magnetic_order": "none"}, "notes_on_the_results": {"notes": ["VASP then ran HSE06 on two of the defect's structures and on the perfect cell, with the atoms held. Those are the states that were stable in r²SCAN or might become so, and the hybrid hasn't tested any other charge. The valence-band top is the perfect cell's highest level, moved by r²SCAN's step from its k-point to the true top, and the gap of 0.7 eV is HSE06's by our DFT code. These values leave out spin–orbit coupling, which narrows the ground state's gap by 0.28 eV.", "As the Fermi level rises through the gap, the defect's charge goes from +1 to 0. (+1/0) is shallow: no deeper state of its electron was found, and a hydrogen-like model with a calculated band mass of 0.19 free-electron masses binds it by under 0.01 eV. No negative state was found to be stable in the gap.", "Counting from the valence-band top, the study from r²SCAN's energies, in the same gap, has (+1/0) shallow, under 0.01 eV from the conduction-band bottom by a hydrogen-like model.", "At a charge of +1, it has 6 Se at 3.02 Å, where Ag had 6 Se at 2.88 Å.", "In HSE06 some of the charge is in a band at a charge of 0, so that state is left out.", "At a charge of −1 the extra electrons spread widely from each of the search's usual starting structures that settled in PBEsol, whose conduction band lies too low. So four distorted starting structures were relaxed again at a k-point where that band lies 0.45 eV higher. The lowest structure that kept those electrons localised wasn't the best at that charge back at the usual k-point. A DX centre isn't ruled out.", "These further numbers aren't settled. A state at a charge of 0 isn't counted, since some of the charge is in a band. If it is counted, then by HSE06's own states, at +1 and 0, (+1/0) lies 0.18 eV inside the conduction band. The energy of so spread an electron depends on the cell. At its one k-point, the perfect crystal's lowest empty level lies 0.40 eV above the conduction-band bottom, and the electron gains up to 0.11 eV by exchange with itself.", "The remaining notes are on the crystal's structure and ground state.", "The crystal's relaxation began in space group P-3m1 with 12 atoms in the primitive cell, and ended within 0.03 Å of the higher symmetry of space group R-3m.", "Learned potentials relaxed some other structures of this formula and put them higher, and DFT didn't calculate them, so one may still be lower."], "on_the_method": {"known_error": "Twenty donors' levels were 0.13 eV from measured ones on average, but the eight deeper than 0.1 eV were 0.3 off and the worst 1.2."}}, "run_times": {"this_property": ["Our DFT code, HSE06 single point with band energies (4 atoms, 196 k-points, bands at 7 k-points): 80 s on 16 vCPUs (AMD EPYC).", "Our DFT code, HSE06 single point (4 atoms, 196 k-points): 23 s on 16 vCPUs (AMD EPYC).", "Our DFT code, r²SCAN single point with band energies (4 atoms, 196 k-points, bands at 4 k-points): 7 s on 4 vCPUs (AMD EPYC).", "Our DFT code, r²SCAN DFPT Γ-point phonons, permittivity and Born charges with their ground state (4 atoms, 256 k-points, 1,372-point k-mesh for the density and further k-points of its own for the field's response): 53 s on 16 vCPUs (AMD EPYC).", "pydefect, finite-size charge corrections, 11 runs: 2 to 4 s each on 4 vCPUs (AMD EPYC), summing to 33 s.", "Its runs, timed or not, include those on the perfect crystal, and the semilocal search for the defect's structures."]}}